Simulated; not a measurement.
{"formula": "La3Ni4Zn4", "space_group": "Immm", "property": "relaxed structure and formation energy", "method": {"name": "r²SCAN", "program": "dft", "known_error": "On alloys and other crystals with few anions or none in our tests, it missed measured formation enthalpies by 0.05 eV per atom and volumes by 1.5% on average. Its competing phases and elements may have used any of our builds. Put on one zero, their energies agreed within 0.13 meV per atom in nine of ten, but about one magnetic run in fifty ended in another state."}, "notes": ["A learned potential took the relaxation's first steps, and DFT finished it. No distortion of lower symmetry was looked for, except any that an order of spins or orbitals brings, so the crystal may be unstable against one.", "The hull is built from a list of measured and predicted phases of these elements, in the same method. Most of those were relaxed by a learned potential and then loosely by DFT, which in a few left the potential's cell as it was.", "In our tests the cohesive energies of 22 transition metals missed by 0.4 eV per atom on average, and a compound carries its elements' errors in proportion.", "The states at the Fermi level are averaged over about 0.1 eV.", "A label such as La1 counts that element's sites, in the structure's order.", "The formation energy is relative to double hcp La, ferromagnetic fcc Ni and hcp Zn.", "Our list of phases has no other structure of this formula, so none was compared."], "structure": {"cell": {"a": 4.025, "b": 7.252, "c": 13.829}, "sites": [["La", "2a", 0, 0, 0], ["La", "4j", 0.5, 0, 0.3731], ["Ni", "4h", 0, 0.1861, 0.5], ["Ni", "4i", 0, 0, 0.2194], ["Zn", "8l", 0, 0.3141, 0.3274]], "relaxed_in": "r²SCAN", "before_relaxation": {"source": "a calculated one from the Alexandria database", "space_group": "Immm", "cell": {"a": 4.061, "b": 7.336, "c": 13.9}, "sites": [["La", "2a", 0, 0, 0], ["La", "4j", 0.5, 0, 0.3718], ["Ni", "4h", 0, 0.1809, 0.5], ["Ni", "4i", 0, 0, 0.2184], ["Zn", "8l", 0, 0.3127, 0.3287]]}}, "values": {"formation_energy_eV_per_atom": -0.327, "energy_above_hull_meV_per_atom": 50, "cohesive_energy_eV_per_atom": 3.63, "band_gap_eV": 0.0, "states_at_fermi_level_per_eV_per_atom": 0.57, "unenhanced_sommerfeld_coefficient_mJ_per_K2_per_mol_of_atoms": 1.33, "density_g_per_cm3": 7.51, "volume_Å3_per_atom": 18.35, "magnetic_order": "none", "dimensions_of_bonding": 3, "is_polar": false, "nearest_neighbours_Å": {"Ni–Zn": 2.51, "La–Ni": 2.93}, "neighbours": {"La1": "6 Ni (2 at 3.03 and 4 at 3.04 Å), 8 Zn at 3.40 Å and 6 La at 4.03 Å", "La2": "6 Ni (2 at 2.93 and 4 at 2.99 Å), 6 Zn (2 at 3.08 and 4 at 3.10 Å) and 5 La (1 at 3.51 and 4 at 4.03 Å) [2 more Ni at 3.84 Å]", "Ni1": "2 Zn at 2.56 Å, 1 Ni at 2.70 Å and 6 La (4 at 2.99 and 2 at 3.04 Å)", "Ni2": "6 Zn (4 at 2.51 and 2 at 2.72 Å) and 3 La (2 at 2.93 and 1 at 3.03 Å)", "Zn": "4 Ni (2 at 2.51, 1 at 2.56 and 1 at 2.72 Å), 3 Zn (1 at 2.70 and 2 at 3.08 Å) and 5 La (1 at 3.08, 2 at 3.10 and 2 at 3.40 Å)"}, "lowest_mixture_of_other_formulas": [{"formula": "LaNiZn2", "space_group": "Cmcm", "share_of_atoms": 0.485, "formation_energy_eV_per_atom": -0.406, "structure_is_by_analogy": true}, {"formula": "La3Ni4Zn2", "space_group": "C2/m", "share_of_atoms": 0.273, "formation_energy_eV_per_atom": -0.342, "structure_is_from": "OQMD"}, {"formula": "LaNi2Zn", "space_group": "R-3m", "share_of_atoms": 0.242, "formation_energy_eV_per_atom": -0.358, "structure_is_from": "OQMD"}], "energy_above_that_mixture_meV_per_atom": 50}, "notes_on_the_results": {"notes": ["The relaxed crystal is itself among the listed phases, one built by analogy with a form of La₃Pd₄Zn₄.", "No lower state came from starting with parallel or opposed spins."]}, "run_times": {"relaxation_and_ground_state": ["The learned potential PET-OMat, first guess at the structure, which DFT may not use (11 atoms): 9 s on 4 vCPUs (AMD EPYC).", "r²SCAN single point, 9 runs (11 atoms): from 13 s (192 k-points, light settings) to 33 s (160 k-points, spin-polarised, light settings) on 4 vCPUs (AMD EPYC), summing to 3.2 min.", "r²SCAN single point, 3 runs (spin-polarised, light settings): from 15 s (22 atoms, 80 k-points) to 18 s (22 atoms, 96 k-points) on 16 vCPUs (AMD EPYC), summing to 51 s.", "r²SCAN relaxation (11 atoms, 192 k-points, 5 steps): 14 s on 16 vCPUs (AMD EPYC).", "r²SCAN single point with band energies (11 atoms, 240 k-points, bands at 171 k-points): 19 s on 16 vCPUs (AMD EPYC).", "Together these used 36 vCPU-minutes."]}}